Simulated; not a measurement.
{"property": "core-level binding energies and their shifts (XPS)", "surface": "bare TiN(100)", "species": "Zr(NMe2)4 (tetrakis(dimethylamido)zirconium), adsorbed whole. Its Zr is bonded to 1 N of the surface; 3 of its N are each bonded to 1 Ti of the surface.", "structure_from": "r²SCAN+rVV10 in our DFT code relaxed it, after a search with a learned potential. It's the lowest structure found in which the adsorbate stays whole, and its reactions, which may lead lower, weren't searched for. In that functional it lies at -3.18 eV from the clean slab and the free adsorbate.", "series": ["Core levels after adsorption of compounds of Zr on bare TiN(100), changing the ligands", "Core levels after adsorption of the compounds M(NMe2)4 on bare TiN(100), changing the central atom M", "Core levels after adsorption of Zr(NMe2)4 on the metals, nitrides and oxides that meet in selective deposition, changing the surface"], "slab": "The slab was cut from the bulk crystal, with 4 atomic layers. The lowest 2 are held at the bulk's places. Here its cell has 52 Ti, 56 N, Zr, 8 C and 24 H in all, on 1.16 nm², which makes 0.86 of the added species per nm².", "definition": "A binding energy is the energy that takes one electron out of that atom's core shell, with the other electrons relaxed and the nuclei held, as in the main line of an X-ray photoelectron spectrum (XPS). It counts from the Fermi level. For a shift from a gas, the clean face's work function is added. A shift is this line less the other, so that a positive one is a higher binding energy. Its initial-state part is the change in the depth of the shell's Kohn–Sham level without a hole, and its final-state part is the rest, which is negative where the hole is better screened. Satellites, multiplets and vibrations are left out.", "method": "Plane-wave PAW DFT in VASP 6.6.1, in r²SCAN, RPBE and PBEsol, all on that one structure, with a cutoff of 450 eV, real-space projectors, Gaussian smearing of 0.15 eV, a Γ-centred 3×3 mesh, and the Coulomb kernel cut off across the vacuum. The PAW files are Ti_sv, N_GW, Zr_sv, C and H. Each energy is the difference of two self-consistent total energies, with and without the hole (ΔSCF). The hole is spherical and has no spin, and the rest of the core is frozen. The runs have no spin. The electron goes to the Fermi level. Our own classical correction, for a charge and its mirror image with the calculated dipole, takes out the repulsion of the hole's periodic images. Charges are Bader's, from critic2, and count the hole's own. They're only a rough guide to a shift, since a hole makes its atom's basin swell, and the border between two atoms of one element moves easily. So a species' gain of Bader electrons overstates what the hole draws from the slab, most of all where its atom is bonded to the surface. A bond here is a distance within about 0.4 Å of the sum of two covalent radii.", "scale": "The calculation gives only differences, so each functional is made to match one measured line of each element, which no shift depends on: Zr 3d5/2 at 178.8 eV from the Fermi level in zirconium (as given by the X-Ray Data Booklet); N 1s at 405.52 eV in NH3 gas (as given by Jana and Herbert, 2023); C 1s at 290.84 eV in CH4 gas (as given by Wang and Chong, 2025); Ti 2p3/2 at 453.8 eV from the Fermi level in titanium (as given by the X-Ray Data Booklet).", "known_errors": "Our lab check was on faces of metals, clean and with atoms or small molecules. r²SCAN missed 19 measured shifts of the substrate's own top atoms by 0.07 eV on average, or 20% of their mean size (RPBE by 0.06 eV and PBEsol by 0.06 eV), and by 0.1 at most, and had the right sign in 15 of the 15 of 0.2 eV or more. It missed 34 binding energies by 0.20 eV on average, or 0.05% (RPBE by 0.26 eV and PBEsol by 0.27 eV), and by 0.7 at most. In a change of those from one species or surface to another it missed by 0.29 eV, or 23% of the changes' mean size. That met our own marks. It had no case like this one, with such a species on this sort of substrate, so these values' errors may be larger. A transition metal's own line in a compound is less sure: r²SCAN missed 6 measured shifts of Ti, Cr, Fe and Co between gases by 0.45 eV on average, or 18% (HSE06 by 0.30 eV). The scale of Zr and Ti is set in a metallic crystal, and carries over to other materials less well. On such scales r²SCAN's binding energies of gases were off from measurements by -0.1 to +0.1 eV for Sn, -1.2 to -0.3 eV for Ti, -1.1 to -0.3 eV for Cr, +0.3 to +0.4 eV for Fe and +0.2 to +0.9 eV for Co (at most 0.3%), and no other element was tested. A distance between such a line and another element's has that error too, and shifts between like compounds should be surer. On the molecules by which we chose the PAW files, r²SCAN's shifts differed on average from those of all-electron PySCF, whose whole core relaxes, by 0.05 eV for Zr (2%; 4 molecules; 0.05 eV in the final-state part alone), 0.04 eV for N (1%; 8 molecules; 0.02 eV in the final-state part alone), 0.05 eV for C (1%; 10 molecules; 0.03 eV in the final-state part alone) and 0.09 eV for Ti (3%; 3 molecules; 0.10 eV in the final-state part alone). In tests on Al, Cu or Ru, a line moved by 0.02 eV on average and 0.07 at most with the holes twice as far apart, at the same coverage (6 holes, in PBEsol); by 0.01 eV on average and 0.02 at most with a finer k-mesh (6 holes, in PBEsol); by 0.04 eV on average and 0.14 at most with a cutoff of 600 eV and exact projectors (6 holes, in r²SCAN). At the top of a tall species the holes' distance moved one by 0.11 eV. No thicker slab of a metal was tested. No shift of a surface species from a free molecule was checked against measurements, and such a one also has the error of the face's vacuum level. The lines are for this coverage, and include the field of the species in the other cells. In three PBEsol tests outside metals, a quarter of the coverage moved a line by 0.14 to 0.37 eV, or 14 to 27% of the species' change to the vacuum level. A line also depends on its structure: bonds 0.02 Å shorter moved one molecule's Hf 4f by 0.22 eV.", "substrate": {"about": "Its own lines are of a hole in a supercell of 128 atoms of the bulk crystal, at the slab's calculated lattice. The scales' crystals have lattices of their own, so even a pure metal's line can differ a little from the one that sets its scale.", "binding_energy_eV": {"Ti 2p3/2": {"r²SCAN": 454.73, "RPBE": 454.75, "PBEsol": 454.76}, "N 1s": {"r²SCAN": 397.22, "RPBE": 397.22, "PBEsol": 397.43}}, "clean_face's_work_function_eV": {"r²SCAN": 2.71, "RPBE": 2.63, "PBEsol": 2.91}, "work_function_with_the_species_in_r²SCAN_eV": 2.43}, "lines": [{"line": "Zr 3d5/2", "atom": "Zr1", "which_is": "Zr in Zr(NMe2)4, bonded to 4 N, and to N of the surface", "atoms_like_it_with_itself": 1, "bond_lengths_ang": {"N": [2.12, 2.14, 2.21, 2.22], "surface N": [2.34]}, "height_over_the_clean_face's_outermost_heavy_atom_ang": 2.4, "binding_energy_eV": {"r²SCAN": 180.46, "RPBE": 180.32, "PBEsol": 180.24}, "shifts": [{"from": "free Zr(NMe2)4's Zr bonded to 4 N", "eV": {"r²SCAN": -2.05, "RPBE": -2.08, "PBEsol": -1.78}, "initial-state_part_in_r²SCAN_eV": 0.81, "final-state_part_in_r²SCAN_eV": -2.86}], "in_r²SCAN": {"bader_charge_without_and_with_the_hole_e": [2.25, 1.91], "species'_gain_of_bader_electrons_with_the_hole": 1.1, "correction_for_the_hole's_images_already_included_eV": 0.0}}, {"line": "N 1s", "atom": "N2", "which_is": "N in Zr(NMe2)4, bonded to 2 C and Zr, and to Ti of the surface", "atoms_like_it_with_itself": 3, "bond_lengths_ang": {"C": [1.46, 1.46], "Zr": [2.21], "surface Ti": [2.28]}, "height_over_the_clean_face's_outermost_heavy_atom_ang": 2.3, "doubt": "With a hole in every cell the work function is under 2 eV, so the species probably draws too many electrons. In one such test, putting the holes twice as far apart cut those by 30%, and the line by 0.11 eV.", "binding_energy_eV": {"r²SCAN": 399.14, "RPBE": 399.07, "PBEsol": 399.16}, "shifts": [{"from": "the substrate's own line", "eV": {"r²SCAN": 1.92, "RPBE": 1.85, "PBEsol": 1.73}, "initial-state_part_in_r²SCAN_eV": 0.7, "final-state_part_in_r²SCAN_eV": 1.22}, {"from": "free Zr(NMe2)4's N bonded to 2 C and Zr", "eV": {"r²SCAN": -0.99, "RPBE": -1.09, "PBEsol": -0.94}, "initial-state_part_in_r²SCAN_eV": 0.82, "final-state_part_in_r²SCAN_eV": -1.81}], "in_r²SCAN": {"bader_charge_without_and_with_the_hole_e": [-1.3, -1.22], "species'_gain_of_bader_electrons_with_the_hole": 0.6, "range_of_the_like_atoms'_initial-state_shifts_from_this_one_eV": [-0.02, 0.3], "correction_for_the_hole's_images_already_included_eV": -0.02}}, {"line": "C 1s", "atom": "C3", "which_is": "C in Zr(NMe2)4, bonded to 3 H and N", "atoms_like_it_with_itself": 8, "bond_lengths_ang": {"H": [1.09, 1.1, 1.1], "N": [1.46]}, "height_over_the_clean_face's_outermost_heavy_atom_ang": 3.0, "doubt": "With a hole in every cell the work function is under 2 eV, so the species probably draws too many electrons. In one such test, putting the holes twice as far apart cut those by 30%, and the line by 0.11 eV.", "binding_energy_eV": {"r²SCAN": 286.66, "RPBE": 286.54, "PBEsol": 286.45}, "shifts": [{"from": "free Zr(NMe2)4's C bonded to 3 H and N (the mean of 8 such atoms, at 290.89 eV in r²SCAN, which lie from 290.81 to 290.98)", "eV": {"r²SCAN": -1.52, "RPBE": -1.65, "PBEsol": -1.52}, "initial-state_part_in_r²SCAN_eV": 0.4, "final-state_part_in_r²SCAN_eV": -1.92}], "in_r²SCAN": {"bader_charge_without_and_with_the_hole_e": [0.35, -0.81], "species'_gain_of_bader_electrons_with_the_hole": 0.63, "range_of_the_like_atoms'_initial-state_shifts_from_this_one_eV": [-0.31, 0.29], "correction_for_the_hole's_images_already_included_eV": -0.02}}, {"line": "N 1s", "atom": "N4", "which_is": "N in Zr(NMe2)4, bonded to 2 C and Zr", "atoms_like_it_with_itself": 1, "bond_lengths_ang": {"C": [1.44, 1.45], "Zr": [2.12]}, "height_over_the_clean_face's_outermost_heavy_atom_ang": 4.5, "doubt": "With a hole in every cell the work function is under 2 eV, so the species probably draws too many electrons. In one such test, putting the holes twice as far apart cut those by 30%, and the line by 0.11 eV. The hole draws much of an electron from the slab, although it lies over 4 Å above the surface. That state may be weak in a spectrum, whose main line would then lie higher.", "binding_energy_eV": {"r²SCAN": 398.69, "RPBE": 398.61, "PBEsol": 398.73}, "shifts": [{"from": "the substrate's own line", "eV": {"r²SCAN": 1.47, "RPBE": 1.39, "PBEsol": 1.3}, "initial-state_part_in_r²SCAN_eV": -0.04, "final-state_part_in_r²SCAN_eV": 1.51}, {"from": "free Zr(NMe2)4's N bonded to 2 C and Zr", "eV": {"r²SCAN": -1.45, "RPBE": -1.56, "PBEsol": -1.38}, "initial-state_part_in_r²SCAN_eV": 0.07, "final-state_part_in_r²SCAN_eV": -1.52}], "in_r²SCAN": {"bader_charge_without_and_with_the_hole_e": [-1.27, -1.19], "species'_gain_of_bader_electrons_with_the_hole": 0.76, "correction_for_the_hole's_images_already_included_eV": -0.11}}, {"line": "Ti 2p3/2", "atom": "Ti5", "which_is": "surface Ti bonded to 5 N, and to N of the species", "atoms_like_it_with_itself": 1, "bond_lengths_ang": {"N": [2.07, 2.1, 2.13, 2.14, 2.19], "species N": [2.35]}, "height_over_the_clean_face's_outermost_heavy_atom_ang": -0.1, "binding_energy_eV": {"r²SCAN": 454.64, "RPBE": 454.65, "PBEsol": 454.66}, "shifts": [{"from": "the substrate's own line", "eV": {"r²SCAN": -0.09, "RPBE": -0.1, "PBEsol": -0.1}, "initial-state_part_in_r²SCAN_eV": -0.12, "final-state_part_in_r²SCAN_eV": 0.03}], "in_r²SCAN": {"bader_charge_without_and_with_the_hole_e": [1.77, 1.4], "correction_for_the_hole's_images_already_included_eV": 0.0}}, {"line": "Ti 2p3/2", "atom": "Ti6", "which_is": "surface Ti bonded to 5 N, and to N of the species", "atoms_like_it_with_itself": 2, "bond_lengths_ang": {"N": [2.09, 2.1, 2.13, 2.15, 2.16], "species N": [2.29]}, "height_over_the_clean_face's_outermost_heavy_atom_ang": 0.0, "binding_energy_eV": {"r²SCAN": 454.91, "RPBE": 454.9, "PBEsol": 454.9}, "shifts": [{"from": "the substrate's own line", "eV": {"r²SCAN": 0.18, "RPBE": 0.14, "PBEsol": 0.14}, "initial-state_part_in_r²SCAN_eV": 0.27, "final-state_part_in_r²SCAN_eV": -0.09}], "in_r²SCAN": {"bader_charge_without_and_with_the_hole_e": [1.86, 1.48], "range_of_the_like_atoms'_initial-state_shifts_from_this_one_eV": [0.0, 0.05], "correction_for_the_hole's_images_already_included_eV": 0.0}}, {"line": "N 1s", "atom": "N7", "which_is": "surface N bonded to 5 Ti, and to Zr of the species", "atoms_like_it_with_itself": 1, "bond_lengths_ang": {"Ti": [2.15, 2.15, 2.15, 2.19, 2.2], "species Zr": [2.34]}, "height_over_the_clean_face's_outermost_heavy_atom_ang": 0.1, "binding_energy_eV": {"r²SCAN": 397.19, "RPBE": 397.18, "PBEsol": 397.38}, "shifts": [{"from": "the substrate's own line", "eV": {"r²SCAN": -0.03, "RPBE": -0.04, "PBEsol": -0.05}, "initial-state_part_in_r²SCAN_eV": 0.01, "final-state_part_in_r²SCAN_eV": -0.04}], "in_r²SCAN": {"bader_charge_without_and_with_the_hole_e": [-1.86, -1.54], "correction_for_the_hole's_images_already_included_eV": 0.0}}], "agreement_of_the_functionals": {"shifts_whose_sign_they_agree_on": 7, "shifts_whose_sign_they_disagree_on": 0, "other_shifts_within_0.1_eV_of_zero_in_one_or_more": 2, "their_mean_span": "0.13 eV, or 12% of the shifts' mean size"}, "clean_face's_top_atoms'_binding_energies_in_r²SCAN_eV": ["N bonded to 5 Ti, 0.0 Å deep: 396.83", "Ti bonded to 5 N, 0.2 Å deep: 454.80", "N bonded to 6 Ti, 2.2 Å deep: 397.44", "Ti bonded to 6 N, 2.2 Å deep: 454.55"], "structure": {"about": "In Å, with z along the outward normal. The atoms with lines are numbered, and the rest of the species and the slab's nearest atoms follow.", "cell_ang": [[10.77, 0.0, 0.0], [0.0, 10.77, 0.0], [0.0, 0.0, 23.0]], "atoms": ["Zr1 0.00 0.00 0.00", "N2 0.41 2.17 -0.14", "C3 -0.40 3.15 0.59", "N4 0.01 -0.04 2.12", "Ti5 -1.67 -0.28 -2.46", "Ti6 0.94 -1.96 -2.41", "N7 0.48 0.14 -2.28", "C -2.97 0.73 0.27", "N -2.11 -0.37 -0.15", "C -2.76 -1.61 0.26", "H -3.96 0.64 -0.23", "H -3.18 0.71 1.34", "H -2.55 1.69 0.01", "H -2.74 -1.75 1.35", "H -2.28 -2.48 -0.19", "H -3.82 -1.60 -0.05", "C 1.76 2.25 0.39", "H 1.76 2.25 1.49", "H 2.38 1.39 0.06", "H 2.31 3.14 0.04", "H -1.40 3.22 0.18", "H 0.05 4.15 0.51", "H -0.48 2.89 1.66", "C -1.05 -0.12 3.09", "C 1.28 -0.02 2.82", "H -2.03 -0.17 2.62", "H -1.05 0.74 3.78", "H -0.95 -1.02 3.73", "H 2.12 0.05 2.14", "H 1.35 0.84 3.52", "H 1.42 -0.93 3.43", "C 2.57 -1.95 0.35", "N 1.20 -1.87 -0.13", "C 0.47 -2.95 0.53", "H 3.16 -1.09 0.02", "H 2.60 -2.00 1.45", "H 3.08 -2.85 -0.02", "H -0.56 -3.01 0.17", "H 0.94 -3.92 0.31", "H 0.44 -2.82 1.62", "N -3.70 -0.69 -2.48", "N 1.34 -4.01 -2.42", "N -1.58 -0.26 -4.55", "N 2.99 -1.51 -2.48", "N 0.90 -1.92 -4.53", "N -2.01 1.82 -2.42", "N -1.18 -2.36 -2.42", "Ti 0.46 0.14 -4.44", "Ti 0.11 2.26 -2.40", "Ti 2.61 0.57 -2.57", "Ti -4.10 1.41 -2.57", "N 2.17 2.64 -2.47", "Ti -3.25 -2.78 -2.58", "Ti 3.41 -3.58 -2.57", "Ti -3.62 -0.67 -4.57", "N -0.33 4.30 -2.41", "Ti -1.14 -2.31 -4.55", "Ti -1.96 1.79 -4.54", "Ti 1.32 -3.97 -4.56", "Ti 2.94 -1.51 -4.58", "Ti -0.75 -4.42 -2.57", "Ti -2.41 3.88 -2.57", "N 0.08 2.21 -4.53", "N 2.55 0.56 -4.55"]}, "run_times": ["the ground state of a slab in VASP, in PBEsol and then RPBE and then r²SCAN (141 atoms): 2,976 s on 16 vCPUs (AMD EPYC).", "a core hole of a slab in VASP, in PBEsol and then RPBE and then r²SCAN, 7 runs (141 atoms): 3,867 to 7,927 s each on 16 vCPUs (AMD EPYC, Intel Xeon)."]}